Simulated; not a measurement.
{"formula": "Ga2AlN3", "space_group": "Imm2", "property": "band gap under pressure", "method": {"name": "r²SCAN, from cells of slightly less and more volume with the shape and atoms relaxed, at 0 K", "program": "dft", "known_error": "In our tests of r²SCAN on nine mostly stiff crystals without moments, the gap's dE/d ln V was on average 1.0 eV from the measured one and its dE/dP 7 meV per GPa, though a soft crystal's error per GPa can be many times that."}, "notes": ["The remaining notes are on the crystal's structure and ground state.", "The gap in r²SCAN is typically 20 to 30% too narrow, by our tests."], "values": {"gap_slope_with_pressure_meV_per_GPa": 36.2, "gap_slope_with_log_volume_eV": -7.29, "least_direct_gap_slope_with_log_volume_eV": -7.29, "hydrostatic_bulk_modulus_GPa": 201}, "structure": {"cell": {"a": 3.151, "b": 9.453, "c": 4.451}, "sites": [["Ga", "4d", 0, 0.3341, 0], ["Al", "2a", 0, 0, 0.0011], ["N", "2b", 0, 0.5, 0.7377], ["N", "4d", 0, 0.1627, 0.7565]], "relaxed_in": "r²SCAN", "starting_structure": "a calculated one from the Alexandria database"}, "ground_state": {"method": "r²SCAN", "program": "dft", "energy_above_hull_meV_per_atom": 13, "band_gap_eV": 2.96, "magnetic_order": "none"}, "notes_on_the_results": {"notes": ["With 2% less and more volume (steps of 0.02 in ln V), and the shape and atoms relaxed, the pressure changes by +4.20 and −3.86 GPa, which is a bulk modulus of 201 GPa. Each 1% of volume changes a by 0.33%, b by 0.33% and c by 0.34%.", "The r²SCAN gap changes by +146 meV when squeezed and by −145 meV when stretched, so dE/d ln V is −7.29 eV and dE/dP is 36.2 meV per GPa.", "The gap stays direct, so the least direct gap has nearly the same slope."]}, "run_times": {"this_property": ["r²SCAN relaxation in a fixed cell, 8 runs (6 atoms, 540 k-points): from 7 s (1 step) to 25 s (4 steps) on 4 vCPUs (AMD EPYC), summing to 1.7 min.", "r²SCAN single point with band energies, 3 runs (6 atoms, 135 k-points, bands at 78 k-points): 7 s each on 4 vCPUs (AMD EPYC), summing to 21 s.", "Together these used 8.1 vCPU-minutes."]}}